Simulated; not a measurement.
{"formula": "ZnInGaO4", "space_group": "Cmcm", "property": "doping limits", "method": {"name": "r²SCAN supercells of the charged native defects, at one k-point, corrected for their size, and set against HSE06's band edges", "program": "VASP 6.6.1, with our DFT code for the band edges and the permittivity, and pydefect 0.10.1 for the correction", "known_error": "Where two crystals' limits differed by 0.75 eV or more, the one with the lower value had reached the higher measured carrier density in 26 of 26 p-type pairs, mostly against three oxides, and 36 of 47 n-type ones, and in wide gaps the limits can be too hopeful by 0.7 eV or more."}, "notes": ["The limits are from vacancies of Zn, In, Ga and O; interstitial Zn, In, Ga and O; the antisites O on Zn, O on Ga, O on In, Zn on O, Ga on O, Ga on Zn, In on O, In on Zn, Zn on Ga, Zn on In, Ga on In and In on Ga. Net charges are in brackets, with any spin. With its electrons paired, each is taken at its usual charges, or, if it has none, at growing charges of both signs, up to one that is too great for it, and beyond 4 only as far as its ions' full charges lead. Unpaired electrons are tried where one of those states has a level for them. A listed state needn't be the defect's stable one anywhere in the gap, and at a high charge may include carriers that the host traps beside it. The supercell has 84 atoms, and its images lie 9.8 Å apart. There, at one mean-value k-point, away from Γ, VASP relaxed 134 defect structures with PBEsol, and then, with r²SCAN, each defect's best at each charge that it held. A relaxation stops, often at its first step in the second functional, once it is predicted to gain under 4 meV more in the first or 8 meV in the second, and that gain is counted. One that runs out of steps may have up to 50 meV left. The size correction (after Kumagai and Oba) uses a static permittivity of 9 to 23 by axis.", "A limit is the Fermi level at which the first of these native defects costs nothing, and says nothing of whether a dopant dissolves or is shallow.", "The remaining notes are on the crystal's structure and ground state.", "The gap of an oxide of Zn, Cd, In or tetravalent Sn in r²SCAN is often half the real one."], "caution": "Some of these results are doubtful; see the notes after them.", "structure": {"cell": {"a": 5.797, "b": 8.96, "c": 6.419}, "sites": [["Zn", "4c", 0, 0.3383, 0.25], ["In", "4a", 0, 0, 0], ["Ga", "4c", 0, 0.6536, 0.25], ["O", "8f", 0, 0.2367, 0.5119], ["O", "8g", 0.2389, 0.5086, 0.25]], "relaxed_in": "r²SCAN", "starting_structure": "a calculated one from the Alexandria database"}, "values": {"host_band_gap_eV": 2.74, "p_type_limit_above_valence_band_eV": 1.41, "n_type_limit_below_conduction_band_eV": -0.74, "growth_for_these_limits": "the best for each doping"}, "ground_state": {"method": "r²SCAN", "program": "our DFT code", "energy_above_hull_meV_per_atom": 62, "magnetic_order": "none"}, "notes_on_the_results": {"notes": ["Aligned by the mean electrostatic potential, HSE06's valence-band top lies 0.87 eV below r²SCAN's, and its conduction-band bottom 0.28 eV above r²SCAN's, whose gap is 1.59 eV with the supercell's settings. The chemical potentials are bounded by the crystal's competing phases, calculated in our DFT code with r²SCAN at 0 K, and by O₂ at 1000 K and 1 bar, with free energies from CODATA and the NIST-JANAF tables. Any lower form of its own formula is ignored. These energies put the crystal 62 meV per atom above its competing phases of other formulas, so it is taken as level with them, which narrows the chemical potentials' range or fixes them. No growth is in equilibrium with so unstable a crystal. Its own atoms' chemical potentials are on average 0.06 eV higher than those that are used, and one element's may be many times that, which could shift a limit either way.", "p-type limit: 1.41 eV, counted from the valence-band top into the gap. With the Fermi level there, Ga on Zn (+) costs nothing. This is with chemical potentials, counted from the elements at 0 K, of −2.17 eV for Zn, −2.98 eV for In, −3.76 eV for Ga and −1.10 eV for O, in equilibrium with O₂ gas at 1000 K and 1 bar, solid In₂O₃ from the Materials Project, solid ZnO from the Materials Project and solid ZnGa₂O₄ from the Materials Project.", "In that growth, with the Fermi level at the valence-band top, the formation energies, in the order in which the donors would pin it, are −1.41 eV for Ga on Zn (+), −1.14 eV for In on Zn (+), −1.45 eV for interstitial Zn (2+), −1.97 eV for Zn on O (4+), −0.55 eV for the O vacancy (2+), −0.57 eV for interstitial Ga (3+), −0.54 eV for Zn on O (3+, spin 1/2), 1.04 eV for In on O (3+), 1.39 eV for Ga on O (3+), 1.47 eV for Zn on O (2+), 2.21 eV for interstitial Ga (2+, spin 1/2), 2.51 eV for interstitial In (2+, spin 1/2), 4.92 eV for O on Ga (3+), 3.47 eV for Ga on O (2+, spin 1/2), 3.50 eV for In on O (2+, spin 1/2), 4.89 eV for O on Zn (2+), 4.92 eV for O on Ga (2+, spin 1/2), 4.02 eV for interstitial Ga (+), 4.57 eV for interstitial In (+), 5.17 eV for O on Zn (+, spin 1/2), 5.26 eV for O on Ga (+), 6.02 eV for Ga on O (+) and 6.18 eV for In on O (+). For a lower form of interstitial Ga (3+), interstitial In (3+), a lower form of interstitial In (+), O on In (+), a lower form of Zn on O (4+), a lower form of Ga on O (3+), Ga on O (5+), a lower form of In on O (3+) and In on O (5+) there is only a rough estimate from PBEsol, by which each would pin the Fermi level later. Ga on Zn (+) has 4 O at 1.83 to 1.92 Å, where Zn had 4 O at 1.91 to 2.06 Å.", "n-type limit: −0.74 eV, counted from the conduction-band bottom into the gap, and so inside the band. Only with the Fermi level there would Zn on Ga (−) cost nothing. This is with chemical potentials, counted from the elements at 0 K, of −0.19 eV for Zn, 0.00 eV for In, −0.78 eV for Ga and −3.08 eV for O, in equilibrium with elemental In, solid In₂O₃ from the Materials Project, solid ZnO from the Materials Project and solid ZnGa₂O₄ from the Materials Project.", "In that growth, with the Fermi level at the conduction-band bottom, the formation energies, in the order in which the acceptors would pin it, are 0.74 eV for Zn on Ga (−), 0.97 eV for Zn on In (−), 3.36 eV for the Ga vacancy (3−), 3.04 eV for the Zn vacancy (2−), 5.45 eV for the In vacancy (3−), 4.14 eV for the Ga vacancy (2−, spin 1/2), 4.44 eV for interstitial O (2−), 8.49 eV for O on Ga (3−), 6.28 eV for the In vacancy (2−, spin 1/2), 6.54 eV for O on Zn (2−), 10.05 eV for O on In (3−), 4.21 eV for the Zn vacancy (−, spin 1/2), 8.73 eV for O on Ga (2−, spin 1/2), 4.95 eV for Ga on O (−), 10.06 eV for O on In (2−, spin 1/2), 5.10 eV for interstitial O (−, spin 1/2), 7.52 eV for O on Zn (−, spin 1/2), 9.72 eV for O on Ga (−) and 11.04 eV for O on In (−, spin 1). Zn on Ga (−) has 4 O at 1.89 to 2.02 Å, where Ga had 4 O at 1.82 to 1.90 Å.", "HSE06 often falls short in a gap this wide. DD-RSH-CAM, a hybrid whose exact exchange follows the crystal's screening in r²SCAN, puts the band edges 4.1 eV apart, by our DFT code and without spin–orbit coupling. In oxides that is often 0.5 eV or more too wide. With its edges in place of HSE06's, the same defects would give a p-type limit of 2.51 eV and an n-type limit of −0.51 eV. In our tests on four oxides and nitrides, published n-type limits lay within about 0.2 eV of DD-RSH-CAM's, and three p-type ones between the two hybrids'.", "O on Zn (4+), O on Zn (3+), O on In (3+) and O on In (2+) are left out, since each doesn't hold that charge here, and takes electrons from the valence band or from distant atoms. O on Zn (4−), O on Zn (3−), O on Ga (5−), O on Ga (4−), O on In (5−), O on In (4−), Zn on O (2−), Zn on O (−), Ga on O (3−), Ga on O (2−), Ga on Zn (−), Ga on In (2−), Ga on In (−), In on O (−), In on Zn (−), In on Ga (2−) and In on Ga (−) are left out, since each doesn't hold that charge here, and gives electrons to the conduction band or to distant atoms. Whether a defect holds a charge was tested only in PBEsol or r²SCAN, so a state that is left out might be held with the Fermi level between r²SCAN's band edge and HSE06's. The n-type limit lies beyond r²SCAN's own band edge, so such a state could pin the Fermi level sooner. A hole or an electron in a wide orbital that is made of a band's own states is taken to move with that band's edge from r²SCAN to HSE06. The formation energies above include that change, which is 0.28 eV for interstitial Ga (2+, spin 1/2). Far inside a band, a charge state that wasn't calculated can form first. So may one that the defect doesn't hold at the band's edge. Such a limit can therefore be too hopeful, by up to about 1 eV.", "The remaining notes are on the crystal's structure and ground state.", "Another structure of this formula, one from the Materials Project in space group R3m, lies 40 meV per atom below the crystal."]}, "run_times": {"this_property": ["Our DFT code, r²SCAN single point (14 atoms, 60 k-points): 9 s on 4 vCPUs (AMD EPYC).", "Our DFT code, HSE06 single point (14 atoms, 64 k-points): 37 s on 16 vCPUs (AMD EPYC).", "Our DFT code, r²SCAN single point with band energies (14 atoms, 180 k-points, bands at 4 k-points): 11 s on 4 vCPUs (AMD EPYC).", "Our DFT code, r²SCAN DFPT Γ-point phonons, permittivity and Born charges with their ground state (14 atoms, 96 k-points, further k-points of its own for the field's response): 45 s on 16 vCPUs (AMD EPYC).", "pydefect, finite-size charge corrections, 177 runs: 2 to 4 s each on 4 vCPUs (AMD EPYC), summing to 9.0 min.", "Our DFT code, r²SCAN DFPT permittivity and Born charges with their ground state (14 atoms, 96 k-points, further k-points of its own for the field's response): 48 s on 16 vCPUs (AMD EPYC).", "Our DFT code, RPA@r²SCAN dielectric matrix at one q-point with its ground state (14 atoms, 4 k-points, 696 empty bands, 150 eV screening cutoff): 20 s on 16 vCPUs (AMD EPYC).", "Our DFT code, DD-RSH-CAM single point (14 atoms, 64 k-points): 34 s on 16 vCPUs (AMD EPYC).", "Its runs, timed or not, include those on the perfect crystal, and any on an element, but not those behind its hull of competing phases."]}}